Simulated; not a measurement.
{"material": "Pm-3m LaAlO₃(110) on Fm-3m CoSi₂(110)", "what": "A dielectric film's permittivity, and the inverse capacitance of its ideal interface, calculated in r²SCAN+rVV10", "check_against_measurements": "The interface capacitance from this method failed its check against measurements, so it is only an ideal, abrupt interface's and shouldn't be taken for a real device's. On six measured capacitors it did worse than guessing, being about 60 m²/F too low for two of amorphous Al₂O₃, for which sapphire stood in, and from 7 too low to 9 too high for the others. The permittivities were far better than guessing, but also missed the bars that were set beforehand: the static one through a few crystals with soft modes, and the electronic one narrowly.", "cell": {"method": "Both lattices are from r²SCAN+rVV10 in VASP, and the electrode is strained to fit the film. This is the pair's smallest fit, whose faces needn't be those that would grow. The learned potential PET-MAD, with D3's dispersion, relaxed 32 placings and chose the endings and how the two lie. r²SCAN+rVV10 in our DFT code then relaxed the stack to 0.01 eV/Å, within any symmetry that it nearly had, and with the electrode's last 3 Å held where that potential left it. The DFT runs have no spin. It wasn't searched for unstable modes, and nothing tests whether the two would react.", "film": {"bulk_lattice_lengths_A": [3.775, 3.775, 3.775], "atoms": 40, "thickness_between_outer_atoms_A": 20.9, "plane_at_the_interface_before_relaxing": "1 O"}, "electrode": {"bulk_lattice_lengths_A": [5.308, 5.308, 5.308], "atoms": 18, "thickness_between_outer_atoms_A": 9.3, "plane_at_the_interface_before_relaxing": "1 Co and 2 Si", "strain_in_the_plane": "+0.6% and +0.6%"}, "shortest_distance_across": "1.71 Å, from the electrode's Si to the film's O"}, "definitions": "The permittivity is along the film's normal. For a film of thickness t, 1/C per area is t/(ε ε₀) plus this one interface's inverse capacitance, and a capacitor's other interface adds its own. t counts from where the film would begin if all its atoms had the density of its middle, and each Å by which that plane is moved into the film adds 11.29/ε m²/F. A negative value only means that the film acts thinner than t. The added oxide thickness is the same quantity in Å of SiO₂. The electrode's imperfect screening is included. A small part of that, the Fermi level's rise within its bands, was worked out from its levels outside the program. Here t counts from 1.26 Å above the electrode's highest atom. Our DFT code's own output counts t from the input's dielectric_boundary, midway between the two sides, and lacks that small part, so it prints another value.", "with_relaxed_ions": {"method": "r²SCAN+rVV10, on 7×5 k-points with 0.15 eV of Gaussian smearing. A charged sheet over the film draws in 3×10¹² electrons per cm², and the values come from a straight line through the potential's change in the film. The ions relax in its field, at 0 K, with the film free along its normal and in shear but clamped in its plane. Constant forces cancel those that the first relaxation left.", "program": "Our DFT code (PAW, 500 eV)", "known_error": "The permittivity was a median of 4% from measurements at room temperature, on 39 crystals, but four of the five measured above 30 came out 18 to 110% too high. The inverse capacitance failed its check, and in trials on about 40 stacks a thicker film, a tighter relaxation or an electrode's finer k-mesh moved it by up to 0.8 m²/F, but for one that then fell into another structure.", "errors_from_the_lines_bend_and_any_leak_alone": {"permittivity": 0.3, "inverse_capacitance_m2_per_F": 0.04}, "static_permittivity": 29.6, "inverse_interface_capacitance_m2_per_F": 0.7, "added_oxide_thickness_A": 0.2}, "with_frozen_ions": {"method": "r²SCAN+rVV10, on 7×5 k-points with 0.15 eV of Gaussian smearing. A charged sheet over the film draws in 3×10¹² electrons per cm², and the values come from a straight line through the potential's change in the film. The ions are frozen.", "program": "Our DFT code (PAW, 500 eV)", "known_error": "The permittivity was 5% too high on average, against 36 measured crystals. This inverse capacitance wasn't compared with measurements. A k-mesh twice as fine moved it by up to 0.3 m²/F on ten electrodes. VASP repeated it within 0.5 on five of the six stacks that had a value in both codes.", "errors_from_the_lines_bend_and_any_leak_alone": {"permittivity": 0.006, "inverse_capacitance_m2_per_F": 0.04}, "electronic_permittivity": 4.47, "inverse_interface_capacitance_m2_per_F": 0.2, "added_oxide_thickness_A": 0.1}, "bulk_crystal": {"method": "The dielectric response of the film's bulk crystal in r²SCAN+rVV10, along the film's normal, at 0 K and in a fixed cell", "program": "our DFT code", "known_error": "Against measurements, the electronic value was 5% too high on average (41 crystals). The static one was a median of 5% off (43), but up to 60% too high where a mode is soft, and over three times too high in rutile.", "pressure_at_this_lattice_GPa": 0.5, "static_permittivity": 29.5, "electronic_permittivity": 4.48}, "structure": {"about": "As relaxed above. The first 40 atoms are the film's.", "cell_in_the_plane_A": [[3.775, 0.0], [0.0, 5.338]], "symbols": "O La Al O O O La Al O O O La Al O O O La Al O O O La Al O O O La Al O O O La Al O O O La Al O O Co Si Si Co Si Si Co Si Si Co Si Si Co Si Si Co Si Si", "positions_A": "1.89 1.56 37.62; 0.00 2.54 36.69; 1.89 0.08 36.55; 0.00 5.12 36.71; 1.89 3.85 35.45; 1.89 1.13 35.09; 3.77 5.22 33.93; 1.89 2.59 33.95; 0.00 2.61 33.95; 1.89 1.35 32.50; 1.89 4.00 32.69; 0.00 2.58 31.26; 1.89 5.26 31.26; 0.00 5.25 31.27; 1.89 3.86 29.99; 1.89 1.19 29.86; 0.00 -0.09 28.59; 1.89 2.58 28.59; 0.00 2.58 28.59; 1.89 1.29 27.20; 1.89 3.96 27.30; 0.00 2.58 25.92; 1.89 -0.09 25.92; 0.00 -0.09 25.92; 1.89 3.86 24.63; 1.89 1.19 24.53; 0.00 -0.09 23.24; 1.89 2.58 23.25; 0.00 2.57 23.25; 1.89 1.31 21.83; 1.89 3.98 21.98; 3.77 2.58 20.59; 1.89 5.23 20.57; 0.00 -0.08 20.57; 1.89 3.81 19.36; 1.89 1.11 19.09; 0.00 5.26 17.84; 1.89 2.60 17.98; 0.00 2.52 17.98; 1.89 4.00 16.77; 1.89 5.07 6.00; 3.77 3.81 6.06; 3.77 0.99 6.06; 3.77 2.40 7.83; 1.89 1.07 7.83; 1.89 3.74 7.83; 1.89 5.07 9.69; 3.77 3.77 9.71; 3.77 1.05 9.70; 3.77 2.41 11.55; 1.89 1.08 11.56; 1.89 3.73 11.57; 1.89 5.07 13.48; 3.77 3.73 13.43; 3.77 1.03 13.37; 3.77 2.28 15.18; 1.89 1.12 15.32; 1.89 3.57 15.11"}, "run_times": ["structure search with the learned potential PET-MAD and D3 (58 atoms): 150 s on 16 vCPUs (AMD EPYC).", "r²SCAN+rVV10 relaxation of the stack in our DFT code (58 atoms): 396 s on 16 vCPUs (Intel Xeon).", "r²SCAN+rVV10 gating of the stack with frozen ions in our DFT code (58 atoms): 160 s on 16 vCPUs (AMD EPYC).", "r²SCAN+rVV10 gating of the stack with relaxed ions in our DFT code (58 atoms): 1,619 s on 16 vCPUs (AMD EPYC).", "r²SCAN+rVV10 dielectric response of the bulk crystal in our DFT code (5 atoms): 20 s on 16 vCPUs (AMD EPYC)."]}